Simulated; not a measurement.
{"material": "perovskite CaTiO₃ with 1 Na for Ca and 1 F for O in 8 formula units, in the lowest arrangement found, stress-free", "wanted": "its permittivity, soft modes and gap, as a capacitor's dielectric", "series": ["perovskite ATiO₃ with 1 Na for A and 1 F for O in 8 formula units, in the lowest arrangement found, stress-free: A changes"], "method": "Plane-wave PAW DFT in VASP 6.6.1 (a patched build, r10), at 0 K and without spin, in a neutral periodic cell, Ca₇NaTi₈O₂₃F. It has a cutoff of 600 eV, mostly the GW potentials, a correction for Pulay stress, and 8 k-points, moved a quarter of a step off Γ. The learned potential PET-MAD relaxed all 2 distinct arrangements of the added and missing atoms. It then searched for distortions from 35 shaken starts, and PBEsol relaxed its lowest 3 minima and went on from the lowest. Each functional relaxed the atoms and the lattice itself, and went on downhill wherever a vibration at Γ was unstable, alone or with a strain, whose stiffness was taken from the learned potential. So only distortions with this cell's period were tried. Force constants are by central differences: along all 117 directions in PBEsol, and along the soft and polar ones (21 in r²SCAN+rVV10 and 20 in the LDA) in the others, with PBEsol's between the rest. Optical permittivities and Born charges are by perturbation theory, which VASP doesn't have for meta-GGAs. So each permittivity that is labelled r²SCAN+rVV10 has that functional's structure and forces, but PBEsol's optical part and Born charges on that structure. For fields of 1 MV/cm, the atoms are relaxed at fixed strain under the field's forces on their zero-field Born charges, with the symmetry that the field leaves. Gaps are on a finer mesh through Γ. A hybrid's is for the r²SCAN+rVV10 structure, as PBEsol's gap there plus the hybrid's change from it on a coarse mesh. The dielectric-dependent hybrid is PBE0 with its share of exact exchange set to 1 over PBEsol's mean optical permittivity there. In r²SCAN+rVV10 the force on an atom of Na has a numerical ripple as it crosses the real-space grid. That was measured by sliding the whole crystal rigidly, at one k-point, and taken off the force constants, though some of it remains in the structure and in the values in a field. ", "definitions": "Permittivities are relative and at fixed strain, for one domain with classical ions at 0 K, and have no part from moving walls, hopping defects or carriers. a, b and c are the conventional axes of the ideal perovskite structure, as this cell deforms them. Where it shears them, values along a, b and c are along the three perpendicular directions that lie nearest to them. A mean is a third of the trace. A numerical range is for every force constant being 0.1 eV/Å² stiffer or softer, and a permittivity is given as over a value where a direction that carries a dipole is too flat to resolve. The permittivity between two fields is the change in electric displacement over the change in field, each applied to the relaxed cell. An axis's soft mode is the lowest transverse vibration that gives at least a tenth of the ions' permittivity along it, or else the one that gives most. Where several give about a tenth, a slight change in the forces can change which that is. A negative frequency is an imaginary one. A polar distortion is one that allows a polarisation which the ions on their ideal sites wouldn't, and may be only a dopant's off-centring. Shifts are from the nearest ideal sites, less the anions' mean shift. Their polarisation has no part from the electrons, and includes that of the atoms that move around a dopant or vacancy, which isn't ferroelectricity. Space groups hold within 0.012 Å, and coordinations are Hoppe's effective ones. A cell's framework is the bonds of the cations on Ti's sites, up to 1.3 times each one's mean length. The cell counts as its phase while it keeps most of the ideal framework's bonds, gains few others, and keeps roughly its shape, so it may be tilted, distorted, or rebuilt around a dopant.", "known_errors": ["Against measurements, where the first method is judged by marks that were set beforehand. In these checks alone, a cell with any polar distortion counts as having a 1/ε of 0, since none of the measured crystals is ferroelectric.", "1/ε of titanates and KTaO₃ at room temperature, in r²SCAN+rVV10, PBEsol and the LDA: 5 values are off by a mean 46%, 61% and 32%, or with signs −43%, −61% and −12% (mark 20%). That misses. Scored again afterwards, with each polar cell's own permittivity: 5 values are off by a mean 36%, 42% and 32%, or with signs −33%, −41% and −12%.", "1/ε of rutile, titanates and BaZrO₃ under 50 K, in r²SCAN+rVV10, PBEsol and the LDA: 6 values are off by a mean 32%, 49% and 31%, or with signs −27%, −49% and −2.7% (mark 20%). That misses.", "1/ε between undoped oxides or their axes, in r²SCAN+rVV10, PBEsol and the LDA: 20 changes are off by 23%, 24% and 26% of their mean size (mark 50%); the sign is right in 20, 20 and 20 of 20 (mark 80%). That passes. Scored again afterwards, with each polar cell's own permittivity: 20 changes are off by 24%, 26% and 26% of their mean size; the sign is right in 20, 19 and 20 of 20.", "1/ε with doping or alloying, in rutile, perovskites and MgO, where Al in rutile has only a sign, in r²SCAN+rVV10, PBEsol and the LDA: 7 changes are off by 132%, 122% and 136% of their mean size (mark 50%); the sign is right in 8, 5 and 7 of 10 (mark 80%). That misses. Scored again afterwards, with each polar cell's own permittivity: 7 changes are off by 62%, 72% and 63% of their mean size; the sign is right in 8, 6 and 7 of 10.", "Whether a crystal, alloy or strained film is ferroelectric when cold, in r²SCAN+rVV10, PBEsol and the LDA: it's right in 17, 15 and 17 of 19 (mark 80%). That passes.", "SrTiO₃'s permittivity between ±1 MV/cm at room temperature, from a fit that is probably extrapolated, and which of two directions in rutile a field lowers more, in r²SCAN+rVV10, PBEsol and the LDA: 1 value is off by 39%, 54% and 17%, or with signs 39%, 54% and 17% (mark 30%); the sign is right in 1, 1 and 1 of 1 (mark 100%). That misses.", "Undoped oxides' soft modes at room temperature, in r²SCAN+rVV10, PBEsol and the LDA: 11 values are off by a mean 17%, 27% and 15%, or with signs −14%, −27% and −9% (mark 15%). That misses.", "Undoped oxides' lattice constants at room temperature, in r²SCAN+rVV10, PBEsol and the LDA: 12 values are off by a mean 0.2%, 0.3% and 1.2%, or with signs −0.2%, −0.3% and −1.2% (mark 0.5%). That passes.", "Undoped oxides' optical permittivity, which for the first method is PBEsol's on its structure, in r²SCAN+rVV10, PBEsol and the LDA: 7 values are off by a mean 15%, 16% and 15%, or with signs 15%, 16% and 15% (mark 10%). That misses.", "Undoped oxides' gaps, mostly optical ones, in HSE06, the dielectric-dependent hybrid, r²SCAN+rVV10, PBEsol and the LDA: 18 values are off by a mean 8%, 6%, 29%, 42% and 40%, or with signs −2.6%, 3.0%, −29%, −42% and −40% (mark 10%); 11 changes are off by 38%, 20%, 38%, 48% and 43% of their mean size (mark 50%); the sign is right in 10, 11, 10, 9 and 10 of 11 (mark 80%). That passes.", "Undoped CaTiO₃'s permittivity in r²SCAN+rVV10 is about 290 to 590 along its axes, against a measured 170 at room temperature (quoted by Železný and others).", "A ferroelectric cell's permittivity is that of one frozen domain. So a dopant or strain that makes it more polar can lower it here, and yet raise it at room temperature, by bringing the Curie point nearer. No such permittivity has a check against measurements.", "A finer k-mesh moved a soft mode's force constant by up to 0.1 eV/Å² in rutile, anatase and SrTiO₃, which is about 3% of a permittivity of 100, and 30% of one of 1,000. Equivalent axes can differ by as much. Four cases were repeated whole on finer meshes, which moved their gaps by under 1%.", "In the first 63 repeats in Quantum ESPRESSO, with other potentials, PBEsol's 1/ε differed by a median 3%. Soft crystals differed more: KTaO₃'s permittivity was about 330 here and 2,500 there, and BaO's 109 and 75.", "A doped cell is one arrangement, and not an average over them. So the arrangement, and the cell's shape, can decide the sign of a change, and of a trend with the share.", "The learned potential slightly favours polar forms. Of the first 135 cells that were searched again from another seed, two ended lower, by 1 and 4 meV per formula unit. "], "doubts": ["Some of these results are doubtful; see the notes after them."], "static_permittivity_along_a_b_c": {"r²SCAN+rVV10": [224, 202, 70.7], "PBEsol": [337, 229, 65.5], "LDA": [134, 136, 82.2]}, "mean_static_permittivity": {"r²SCAN+rVV10": 165, "PBEsol": 210, "LDA": 117}, "principal_static_permittivities": {"r²SCAN+rVV10": [67.7, 205, 224], "PBEsol": [63.0, 231, 337], "LDA": [80.9, 134, 137]}, "optical_permittivity_along_a_b_c": {"PBEsol on the r²SCAN+rVV10 structure": [5.81, 6.08, 5.98], "PBEsol": [5.8, 6.06, 5.94], "LDA": [5.86, 6.15, 6.14]}, "along a (the most polarisable axis in PBEsol)": {"static_permittivity's_numerical_range": {"r²SCAN+rVV10": [201, 254], "PBEsol": [285, 416], "LDA": [126, 143]}, "permittivity_between_fields_of_±1_MV_per_cm": {"r²SCAN+rVV10": 129, "PBEsol": 142, "LDA": 107}, "polarisation_gained_in_each_field_uC_per_cm2": {"r²SCAN+rVV10": [11.31, 11.31], "PBEsol": [12.49, 12.49], "LDA": [9.41, 9.41]}, "energy_stored_in_each_field_J_per_cm3": {"r²SCAN+rVV10": [4.58, 4.58], "PBEsol": [4.63, 4.63], "LDA": [4.27, 4.27]}}, "soft_mode_along_a_b_c_per_cm": {"r²SCAN+rVV10": [62, 87, 135], "PBEsol": [49, 79, 133], "LDA": [98, 99, 133]}, "its_share_of_the_ions'_permittivity": {"r²SCAN+rVV10": [0.13, 0.7, 0.21], "PBEsol": [0.17, 0.71, 0.2], "LDA": [0.45, 0.27, 0.23]}, "the_cell's_lowest_and_highest_optical_vibration_per_cm": {"PBEsol": [49, 808]}, "gap_eV": {"r²SCAN+rVV10": 2.82, "PBEsol": 2.46, "LDA": 2.45, "HSE06": 4.0, "dielectric-dependent hybrid": 3.98}, "dielectric-dependent_hybrid's_share_of_exact_exchange": 0.168, "space_group": {"r²SCAN+rVV10": "Pm, with a polar distortion", "PBEsol": "Pm, with a polar distortion", "LDA": "Pm, with a polar distortion"}, "a_b_c_A": {"r²SCAN+rVV10": [3.815, 3.8, 3.818], "PBEsol": [3.81, 3.796, 3.819], "LDA": [3.771, 3.762, 3.772]}, "angles_deg": {"r²SCAN+rVV10": [89.1, 90.0, 90.0], "PBEsol": [89.0, 90.0, 90.0], "LDA": [88.8, 90.0, 90.0]}, "volume_per_formula_unit_A3": {"r²SCAN+rVV10": 55.35, "PBEsol": 55.23, "LDA": 53.5}, "mean_polar_shift_of_Ti_along_a_b_c_A": {"r²SCAN+rVV10": [0.0, -0.025, 0.088], "PBEsol": [0.0, -0.027, 0.095], "LDA": [0.0, -0.02, 0.069]}, "polarisation_of_the_ions'_shifts_by_formal_charges_uC_per_cm2": {"r²SCAN+rVV10": 12.9, "PBEsol": 14.1, "LDA": 10.4}, "mean_angle_at_the_anions_that_join_octahedra_deg": {"r²SCAN+rVV10": 154.1, "PBEsol": 153.8, "LDA": 153.1}, "what_explains_them_in_r²SCAN+rVV10": {"by_element": {"Ca": {"mean_bond_A": 2.46, "shortest_bond_A": 2.298, "coordination": 7.7, "largest_shift_A": 0.35, "mean_PBEsol_born_charge_along_a_b_c_e": [2.43, 2.41, 2.47]}, "Na": {"mean_bond_A": 2.462, "shortest_bond_A": 2.235, "coordination": 6.8, "largest_shift_A": 0.14, "mean_PBEsol_born_charge_along_a_b_c_e": [1.16, 1.14, 1.02]}, "Ti": {"mean_bond_A": 1.944, "shortest_bond_A": 1.855, "coordination": 5.8, "largest_shift_A": 0.14, "mean_PBEsol_born_charge_along_a_b_c_e": [6.48, 6.83, 6.63]}, "O": {"largest_shift_A": 0.56, "mean_PBEsol_born_charge_along_a_b_c_e": [-2.93, -3.11, -3.05]}, "F": {"largest_shift_A": 0.5, "mean_PBEsol_born_charge_along_a_b_c_e": [-2.67, -1.13, -1.1]}}, "framework's_bonds": {"ideal": 48, "lost": 0, "new": 0}, "valence_edge": {"over_the_mean_potential_at_the_oxygen_cores_eV": 121.95, "elements'_shares": {"O": 0.95}}, "conduction_edge": {"over_the_mean_potential_at_the_oxygen_cores_eV": 124.77, "elements'_shares": {"Ti": 0.95}}}, "changes": {"from": "perovskite CaTiO₃, stress-free", "1000 over the mean static permittivity": {"r²SCAN+rVV10": 4.0, "PBEsol": 4.6, "LDA": 3.3, "methods_agree_on_the_sign": "yes", "note": "In PBEsol this change is only an estimate, since a direction in the cell that it's compared with is too flat to resolve. With a force constant of 0.02 eV/Å² there, 1000 over that cell's permittivity is 0.2, but it could be from 0 to 0.9."}, "the permittivity between fields of ±1 MV/cm along the most polarisable axis": {"r²SCAN+rVV10": -62.0, "PBEsol": -66.0, "LDA": -42.0, "methods_agree_on_the_sign": "yes"}, "the gap, in eV": {"r²SCAN+rVV10": -0.02, "PBEsol": 0.03, "LDA": 0.03, "HSE06": 0.03, "dielectric-dependent hybrid": 0.12, "methods_agree_on_the_sign": "too close to tell"}}, "r²SCAN+rVV10_structure": {"cell_A": [[7.629, 0.0, 0.0], [0.0, 7.601, 0.061], [0.0, 0.061, 7.636]], "fractional_positions": {"Ca": "0.0000 0.9814 0.9795; 0.0000 0.9713 0.4795; 0.0000 0.4757 0.9909; 0.5000 0.0077 0.0414; 0.5000 0.0161 0.5077; 0.5000 0.5269 0.0213; 0.5000 0.5222 0.5242", "Na": "0.0000 0.4922 0.4811", "Ti": "0.2499 0.2533 0.2618; 0.2626 0.2440 0.7583; 0.2463 0.7441 0.2566; 0.2498 0.7493 0.7548; 0.7501 0.2533 0.2618; 0.7374 0.2440 0.7583; 0.7537 0.7441 0.2566; 0.7502 0.7493 0.7548", "O": "0.2024 0.2141 0.9921; 0.0000 0.2249 0.2952; 0.2855 0.0016 0.2845; 0.2990 0.2858 0.4997; 0.2029 0.0048 0.7065; 0.2885 0.7916 0.9950; 0.0000 0.7928 0.2178; 0.2203 0.5010 0.2012; 0.2147 0.7144 0.4976; 0.0000 0.7196 0.7971; 0.2932 0.4972 0.7859; 0.7976 0.2141 0.9921; 0.5000 0.2754 0.1976; 0.7145 0.0016 0.2845; 0.7010 0.2858 0.4997; 0.5000 0.1895 0.7868; 0.7971 0.0048 0.7065; 0.7115 0.7916 0.9950; 0.5000 0.7116 0.2765; 0.7797 0.5010 0.2012; 0.7853 0.7144 0.4976; 0.5000 0.7812 0.7025; 0.7068 0.4972 0.7859", "F": "0.0000 0.3089 0.7129"}}, "notes_on_the_results": {"doubts": ["The functionals differ more than twofold on the static permittivity along a (the most polarisable axis in PBEsol).", "In r²SCAN+rVV10, PBEsol and the LDA the cell is polar, so its permittivity may be a frozen ferroelectric's, and far from that at room temperature."]}, "run_times": ["a search with the learned potential PET-MAD (40 atoms): 252 s on 16 vCPUs (AMD EPYC).", "PBEsol relaxation in VASP, 4 runs (40 atoms): 189 to 342 s each on 32 vCPUs (AMD EPYC, Intel Xeon).", "PBEsol forces on displaced atoms in VASP, 8 runs (40 atoms): 962 to 2,249 s each on 32 vCPUs (AMD EPYC, Intel Xeon).", "r²SCAN+rVV10 relaxation in VASP, 2 runs (40 atoms): 970 to 1,232 s each on 32 vCPUs (AMD EPYC, Intel Xeon).", "PBEsol permittivity and Born charges by perturbation theory in VASP, 2 runs (40 atoms): 1,070 to 1,087 s each on 32 vCPUs (AMD EPYC).", "r²SCAN+rVV10 forces on displaced atoms in VASP, 6 runs (40 atoms): 741 to 1,652 s each on 32 vCPUs (AMD EPYC).", "r²SCAN+rVV10 forces on a crystal that slides across the grid in VASP (40 atoms): 2,107 s on 16 vCPUs (Intel Xeon).", "r²SCAN+rVV10 relaxation under constant forces in VASP, 2 runs (40 atoms): 1,319 to 1,597 s each on 32 vCPUs (AMD EPYC).", "r²SCAN+rVV10 levels on a fine mesh in VASP (40 atoms): 815 s on 32 vCPUs (AMD EPYC).", "PBEsol relaxation under constant forces in VASP (40 atoms): 712 s on 32 vCPUs (AMD EPYC).", "PBEsol levels on a fine mesh in VASP, 2 runs (40 atoms): 485 to 514 s each on 32 vCPUs (AMD EPYC).", "LDA relaxation in VASP (40 atoms): 499 s on 32 vCPUs (AMD EPYC).", "LDA forces on displaced atoms in VASP, 3 runs (40 atoms): 208 to 1,391 s each on 32 vCPUs (AMD EPYC, Intel Xeon).", "LDA permittivity and Born charges by perturbation theory in VASP (40 atoms): 1,123 s on 32 vCPUs (AMD EPYC).", "LDA relaxation under constant forces in VASP (40 atoms): 448 s on 32 vCPUs (AMD EPYC).", "LDA levels on a fine mesh in VASP (40 atoms): 614 s on 32 vCPUs (AMD EPYC).", "HSE06 single point in VASP (40 atoms): 849 s on 32 vCPUs (AMD EPYC).", "dielectric-dependent hybrid single point in VASP (40 atoms): 669 s on 32 vCPUs (AMD EPYC)."]}